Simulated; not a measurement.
{"formula": "Ba2ZrOSe3", "space_group": "Immm", "property": "effective masses", "method": {"name": "r²SCAN+rVV10 without spin–orbit coupling or phonons, as the bare bands' conductivity masses, averaged over each edge's carriers at 300 K", "program": "The DFT code and BoltzTraP2 26.3.1", "known_error": "In our tests against HSE06 with spin–orbit coupling, r²SCAN's mean masses were 8% off for the electrons of 12 semiconductors and 13% off for the holes of nine, which were mostly too light."}, "notes": ["A carrier's mass is the harmonic mean over directions.", "The distance to the next band is the least at one k-point, among the states within 0.1 eV of the edge.", "The remaining notes are on the crystal's structure and ground state.", "The gap in r²SCAN+rVV10 is typically 20 to 30% too narrow, by our tests."], "structure": {"cell": {"a": 4.147, "b": 5.289, "c": 16.981}, "sites": [["Ba", "4i", 0, 0, 0.353], ["Zr", "2a", 0, 0, 0], ["O", "2b", 0, 0.5, 0.5], ["Se", "2d", 0.5, 0, 0.5], ["Se", "4i", 0, 0, 0.1624]], "relaxed_in": "r²SCAN+rVV10", "starting_structure": "a calculated one from the Alexandria database"}, "values": {"electron_mass_mₑ": 0.58, "electron_masses_by_direction_mₑ": {"along c": 0.36, "along b": 0.52, "along a": 2.0}, "electron_density_of_states_mass_mₑ": 0.7, "effective_density_of_conduction_states_at_300_K_per_cm3": 1.5e+19, "conduction_bottom_at": "Γ", "distance_to_the_next_conduction_band_eV": 0.57, "hole_mass_mₑ": 0.6, "hole_masses_by_direction_mₑ": {"along a": 0.31, "along b": 0.99, "along c": 1.4}, "hole_density_of_states_mass_mₑ": 0.69, "effective_density_of_valence_states_at_300_K_per_cm3": 1.4e+19, "valence_top_at": "Γ", "distance_to_the_next_valence_band_eV": 0.27}, "ground_state": {"method": "r²SCAN+rVV10", "program": "dft", "energy_above_hull_meV_per_atom": 98, "magnetic_order": "none"}, "run_times": {"this_property": ["r²SCAN+rVV10 single point with band energies (7 atoms, 64 k-points, bands at 59 k-points): 13 s on 4 vCPUs (AMD EPYC).", "r²SCAN+rVV10 single point with band energies, 5 runs (7 atoms, 64 k-points): from 8 s (bands at 179 k-points) to 20 s (bands at 320 k-points) on 16 vCPUs (AMD EPYC), summing to 64 s.", "BoltzTraP2, band interpolation and Boltzmann transport (7 atoms, 4 bands, 610 irreducible k-points): 24 s on 4 vCPUs (AMD EPYC).", "Together these used 20 vCPU-minutes."]}}